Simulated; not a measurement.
{"formula": "Zr2MnGa", "space_group": "P4/mmm", "property": "Bader charges", "method": {"name": "r²SCAN, with Bader's analysis of the density", "program": "our DFT code", "known_error": "In our tests on over 100 crystals, our DFT code's and VASP's mean charges of an element differed by 0.01 e in the median, and by about 0.3 e at most, in perchlorates, where our DFT code's match a calculation with all the electrons."}, "notes": ["A Bader charge is not an oxidation state: in a salt it's usually smaller, and in an alloy it also counts how the atoms share the space.", "Our own script averages the atoms' charges, and gives any maximum of the density on a bond between two like atoms of a non-metal or metalloid to those atoms.", "Electrons between the atoms, as in an electride, count as an atom's unless the density has a maximum there.", "The remaining notes are on the crystal's structure and ground state.", "r²SCAN can give a metal moments that are too large, or that the real one lacks, and can choose the wrong order."], "caution": "The crystal's structure or ground state is in some doubt; see the notes after the results.", "structure": {"cell": {"a": 3.11, "c": 7.83}, "sites": [["Zr", "2g", 0, 0, 0.2522], ["Mn", "1c", 0.5, 0.5, 0], ["Ga", "1d", 0.5, 0.5, 0.5]], "relaxed_in": "r²SCAN", "starting_structure": "a calculated one from the Alexandria database"}, "values": {"mean_charges_e": {"Zr": 0.9, "Mn": -0.67, "Ga": -1.13}, "mean_basin_volumes_Å3": {"Zr": 17.3, "Mn": 19.6, "Ga": 21.5}}, "ground_state": {"method": "r²SCAN", "program": "our DFT code", "energy_above_hull_meV_per_atom": 142, "magnetic_order": "antiferromagnetic"}, "notes_on_the_results": {"notes": ["The remaining notes are on the crystal's structure and ground state.", "The crystal's relaxation moved far from the starting structure."]}, "run_times": {"this_property": ["Our DFT code, r²SCAN single point with Bader charges (8 atoms, 576 k-points, spin-polarised): 41 s on 4 vCPUs (Intel Xeon)."]}}